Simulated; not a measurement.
{"formula": "Y2MnAl3", "space_group": "R-3m", "property": "plasma frequency and Fermi velocity", "method": {"name": "r²SCAN", "program": "The DFT code and BoltzTraP2 26.3.1", "known_error": "In our tests on 28 metals, its plasma frequencies missed the measured ones by 13% in the median and were mostly too high, most of all in the magnets Fe and FeSn, at 1.7 and 2.6 times the measured."}, "notes": ["BoltzTraP2 interpolated the bands from 489 irreducible k-points. The sums over the Fermi surface are at 300 K, without spin–orbit coupling. The plasma frequency is Drude's, unscreened. All electrons are taken to have one mean free path λ, which isn't calculated. Correlations that make electrons heavier are left out.", "These are the figures of the magnetic order that is given, and can change much with that order.", "The remaining notes are on the crystal's structure and ground state.", "r²SCAN can give a metal moments that are too large, or that the real one lacks, and can choose the wrong order."], "values": {"plasma_frequency_eV": 3.64, "rms_fermi_velocity_1e5_m_per_s": 4.42, "resistivity_times_mean_free_path_1e-16_ohm_m2": 17.9, "lowest_plasma_frequency_eV": 3.46, "highest_plasma_frequency_eV": 3.97, "resistivity_times_mean_free_path_along_best_axis_1e-16_ohm_m2": 14.8, "resistivity_times_mean_free_path_along_worst_axis_1e-16_ohm_m2": 19.9, "spin_polarisation_of_current_percent": 57}, "structure": {"cell": {"a": 5.599, "c": 13.337}, "sites": [["Y", "6c", 0, 0, 0.3745], ["Mn", "3a", 0, 0, 0], ["Al", "9d", 0.5, 0, 0.5]], "relaxed_in": "r²SCAN", "starting_structure": "a calculated one, made by putting other elements into a structure from the Materials Project or the Crystallography Open Database and relaxing it with the learned potential PET-OMat"}, "ground_state": {"method": "r²SCAN", "program": "dft", "energy_above_hull_meV_per_atom": 0, "magnetic_order": "ferromagnetic"}, "notes_on_the_results": {"notes": ["The plasma frequency is 3.46 eV in the ab plane and 3.97 along c, with a root mean square of 3.64.", "The resistivity times λ is 19.9 × 10⁻¹⁶ Ω m² in the ab plane and 14.8 along c, with a harmonic mean of 17.9.", "The mean plasma frequency is 3.22 eV for the majority spin and 1.68 eV for the minority spin, which add in squares. In these sums the two spins have 0.34 and 0.18 states per eV and atom, with root-mean-square velocities of 4.83 and 3.51 × 10⁵ m/s. With one relaxation time, the current's spin polarisation is 57%, in favour of the majority spin."]}, "run_times": {"this_property": ["r²SCAN single point with band energies, 5 runs (6 atoms, 1,024 k-points, spin-polarised): from 10 s (bands at 77 k-points) to 22 s (bands at 489 k-points) on 16 vCPUs (AMD EPYC), summing to 69 s.", "BoltzTraP2, band interpolation and Boltzmann transport, 3 runs (6 atoms): from 7 s (9 bands, 77 irreducible k-points) to 11 s (10 bands, 489 irreducible k-points) on 4 vCPUs (Intel Xeon), summing to 28 s.", "Together these used 20 vCPU-minutes."]}}